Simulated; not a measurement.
{"reaction": "GaMe2I → GaMe2 + I", "what": "Loss of I from iododimethylgallium as a radical, in the gas", "ligands": {"Me": "methyl"}, "about": "Each species is calculated as one uncharged molecule in vacuum, in its lowest form found, whatever its form in a real solid, liquid or vapour. Molecules are chosen to fill series, and some have never been made.", "series": ["Loss of I from MMe2I as a radical, in the gas", "Loss of X from GaMe2X as a radical, in the gas", "Loss of I from GaIZ2 as a radical, in the gas"], "method": {"program": "The DFT code, in Gaussian basis sets, with all electrons and scalar relativity (X2C).", "structures": "Shapes, conformers and spins were searched with the learned potential OrbMol-v2. The lowest few of each spin were then relaxed in PBE0-D3(BJ), which also gave the harmonic vibrations. That used x2c-TZVPPall on C and H, and the energies' basis on other atoms.", "energies": "Single points on those structures, each with a search for lower electronic states, in x2c-TZVPPall (quadruple zeta from K on) with added diffuse functions, and with no counterpoise correction. Open shells are unrestricted, and so is a singlet where that lowers it. Each species has the spin that is lowest in ωB97M-V, which is the main method. ωB97M(2) is a double hybrid.", "CCSD(T)": "On restricted Hartree–Fock orbitals, in x2c-TZVPPall, plus MP2's change on going to x2c-QZVPPall with added diffuse functions. Hf to Hg instead have cc-pwCVTZ-PP and cc-pwCVQZ-PP, with core potentials. The valence is correlated, with any shells just under it, and the rest is frozen. It isn't extrapolated to a complete basis.", "thermal_terms": "An ideal gas at 1 bar, of rigid rotors with PBE0-D3(BJ)'s unscaled harmonic vibrations. The entropy of modes under about 100 cm⁻¹ is damped by Grimme's formula. Only one conformer counts, so entropies and free energies of floppy molecules are rough. All the methods share these terms, and the spin–orbit shift.", "charges_and_bond_orders": "Intrinsic charges and spin populations come from the DFT code's own form of intrinsic atomic orbitals, and bond orders are Wiberg–Mayer indices in similar orbitals.", "spin_orbit_coupling": "Its shift is that of self-consistent two-component PBE0, in a triple-zeta basis with spin–orbit core potentials on heavy atoms. A light degenerate radical has its first-order lowering instead, and a free F, Cl or Br atom has its hydride's shift plus that lowering (an atom's from the DFT code's built-in PBE atom)."}, "check_against_measurements": "This reaction counts as unchecked, as the check had too few cases like it. On 36 measured main-group bond enthalpies (nearly all to H, halogens or alkyls, and none of them to Ga or In), ωB97M-V is off by a mean of 10 kJ/mol (3.1%), and passes the marks that were set beforehand.", "check_of_the_search": "Of 139 random reactions that were searched again, with 2.5 times the effort and other random starts, 0 of 263 species and 2 of 32 saddles came out over 4 kJ/mol lower. The largest fall in a barrier was 41 kJ/mol (13%). The reaction enthalpies moved by a mean of 0.1 kJ/mol (0.04%). That leaves out 1 whose repeat hadn't ended.", "products_less_reactants": {"enthalpy_at_298_K_kJ_per_mol": {"ωB97M-V": 319.4, "PBE0-D3(BJ)": 328.6, "r²SCAN-D4": 325.4, "ωB97M(2)": 334.2, "CCSD(T)": 334.1}, "agreement": "The 5 values agree on its sign. They span 15 kJ/mol, or 5% of ωB97M-V's.", "its_parts_kJ_per_mol": {"ωB97M-V electronic energy": 355.9, "spin–orbit shift": -31.8, "PBE0-D3(BJ) zero-point energy": -6.6, "heating to 298 K": 1.8}, "PBE0-D3(BJ)_entropy_at_298_K_J_per_mol_K": 129, "ωB97M-V_Gibbs_energy_at_1_bar_kJ_per_mol": {"298 K": 281, "500 K": 254, "700 K": 227}, "D3(BJ)_dispersion's_part_of_PBE0's_value_kJ_per_mol": 6.5}, "the_broken_bond_in_PBE0-D3(BJ)": {"ligand": "I", "distances_Å": {"Ga–I": 2.52}, "bond_order": 1.07, "relaxed_force_constant_N_per_m": 142, "ligand's_intrinsic_charge_e": -0.23, "ligand's_Bader_charge_e": -0.52, "electronic_energy_to_part_the_unrelaxed_fragments_kJ_per_mol": 371, "their_relaxation_afterwards_kJ_per_mol": {"the rest": -7, "the ligand": 0}}, "ceilings_on_the_rate": {"method": "A rough ceiling, as no path was searched: the equilibrium constant, times the rate at which the two products would rejoin if every collision of hard spheres 5 Å across did so, and at most kT/h. A barrier to rejoining, a change of spin or the need to line up makes the real rate lower, perhaps by powers of ten. It's the forward rate alone, in the high-pressure limit, so a small molecule at a reactor's pressure can be far slower, and a surface far faster. The rates aren't checked against measurements, and an error of 10 kJ/mol changes one 8-fold at 300 °C. The methods share their entropies, whose error can be tenfold too, and isn't in the spread.", "200 °C": {"log10_of_the_rate_per_s": {"ωB97M-V": -18.7, "PBE0-D3(BJ)": -19.8, "r²SCAN-D4": -19.4, "ωB97M(2)": -20.4, "CCSD(T)": -20.4}, "spread_across_methods_in_powers_of_ten": 1.6, "in_ωB97M-V": {"set_by": "the products' parting", "ΔH_kJ_per_mol": 319, "log10_of_the_prefactor_of_exp(−ΔH/RT)_per_s": 16.5}}, "300 °C": {"log10_of_the_rate_per_s": {"ωB97M-V": -12.6, "PBE0-D3(BJ)": -13.5, "r²SCAN-D4": -13.2, "ωB97M(2)": -14.0, "CCSD(T)": -13.9}, "spread_across_methods_in_powers_of_ten": 1.3, "in_ωB97M-V": {"set_by": "the products' parting", "ΔH_kJ_per_mol": 319, "log10_of_the_prefactor_of_exp(−ΔH/RT)_per_s": 16.5}}, "400 °C": {"log10_of_the_rate_per_s": {"ωB97M-V": -8.3, "PBE0-D3(BJ)": -9.0, "r²SCAN-D4": -8.8, "ωB97M(2)": -9.4, "CCSD(T)": -9.4}, "spread_across_methods_in_powers_of_ten": 1.1, "in_ωB97M-V": {"set_by": "the products' parting", "ΔH_kJ_per_mol": 319, "log10_of_the_prefactor_of_exp(−ΔH/RT)_per_s": 16.5}}}, "species": [{"species": "GaMe2I", "name": "iododimethylgallium", "formula": "C2H6GaI", "spin": "singlet", "starts_relaxed": {"by the learned potential": 16, "by DFT, until clearly higher": 1}, "in_PBE0-D3(BJ)": {"bonds_to_the_centre": [{"ligand": "Me", "count": 2, "distances_Å": {"Ga–C": 1.945}, "bond_order": 0.89, "relaxed_force_constant_N_per_m": 240, "ligand's_intrinsic_charge_e": -0.27}, {"ligand": "I", "count": 1, "distances_Å": {"Ga–I": 2.52}, "bond_order": 1.07, "relaxed_force_constant_N_per_m": 142, "ligand's_intrinsic_charge_e": -0.23}], "angles_degrees": {"C–Ga–C": [132], "C–Ga–I": [114]}, "centre's_charge_e": {"intrinsic": 0.76, "Bader": 1.25}, "dipole_moment_D": 2.9, "highest_filled_level_eV": -7.1, "orbital_gap_eV": 5.97, "zero_point_energy_kJ_per_mol": 189.7, "entropy_at_298_K_J_per_mol_K": 374, "strongest_harmonic_infrared_bands_[cm⁻¹,km/mol]": [[226, 32], [549, 20], [614, 36], [748, 24], [784, 108]], "atoms_Å": "Ga 0.000 0.000 0.000; C -1.935 -0.029 -0.197; H -2.359 -0.751 0.504; H -2.192 -0.361 -1.204; H -2.379 0.950 -0.017; C 1.239 1.432 0.448; H 0.726 2.382 0.599; H 1.972 1.540 -0.353; H 1.783 1.168 1.356; I 1.102 -2.231 -0.396"}}, {"species": "GaMe2", "name": "dimethylgallium", "formula": "C2H6Ga", "spin": "doublet", "⟨S²⟩_in_ωB97M-V": 0.752, "starts_relaxed": {"by the learned potential": 16, "by DFT, until clearly higher": 1}, "in_PBE0-D3(BJ)": {"bonds_to_the_centre": [{"ligand": "Me", "count": 2, "distances_Å": {"Ga–C": 1.987}, "bond_order": 0.91, "relaxed_force_constant_N_per_m": 194, "ligand's_intrinsic_charge_e": -0.29}], "angles_degrees": {"C–Ga–C": [119]}, "centre's_charge_e": {"intrinsic": 0.59, "Bader": 0.81}, "centre's_intrinsic_spin_population": 0.76, "dipole_moment_D": 0.6, "highest_filled_level_eV": -4.92, "orbital_gap_eV": 3.0, "zero_point_energy_kJ_per_mol": 183.1, "entropy_at_298_K_J_per_mol_K": 323, "strongest_harmonic_infrared_bands_[cm⁻¹,km/mol]": [[501, 15], [542, 47], [774, 46], [3034, 21], [3117, 23]], "atoms_Å": "Ga 0.000 0.000 0.000; C -1.288 1.513 0.033; H -2.284 1.221 0.361; H -0.901 2.288 0.702; H -1.352 1.936 -0.973; C 1.880 0.365 -0.533; H 2.501 -0.528 -0.547; H 2.306 1.087 0.170; H 1.880 0.819 -1.527"}}, {"species": "I", "name": "iodine atom", "formula": "I", "smiles": "[I]", "spin": "doublet", "⟨S²⟩_in_ωB97M-V": 0.753}], "run_times": ["search over shapes, conformers and spins, with the learned potential OrbMol-v2, 2 runs (9 to 10 atoms): 27 to 34 s each on 4 vCPUs (AMD EPYC).", "PBE0-D3(BJ) relaxations and vibrations, in the DFT code, 3 runs (1 to 10 atoms): 6 to 152 s each on 4 vCPUs (AMD EPYC).", "single points in four functionals, with PBE0's charges and bond orders, in the DFT code, 3 runs (1 to 10 atoms): 7 to 113 s each on 4 vCPUs (AMD EPYC).", "PBE0 single points without and with spin–orbit coupling, in the DFT code, 3 runs (1 to 10 atoms): 4 to 43 s each on 4 vCPUs (AMD EPYC).", "CCSD(T) in a triple-zeta basis, and MP2 in a quadruple-zeta one, in the DFT code (10 atoms): 31 s on 16 vCPUs (AMD EPYC).", "CCSD(T) in a triple-zeta basis, and MP2 in a quadruple-zeta one, in the DFT code (9 atoms): 42 s on 8 vCPUs (AMD EPYC).", "CCSD(T) in a triple-zeta basis, and MP2 in a quadruple-zeta one, in the DFT code (1 atoms): 5 s on 4 vCPUs (AMD EPYC).", "PBE0-D3(BJ) single points of the two unrelaxed fragments, in the DFT code (9 atoms): 8 s on 4 vCPUs (AMD EPYC)."]}